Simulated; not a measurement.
{"formula": "Ce(SH)2Br", "space_group": "P2_1/m", "property": "relaxed structure and formation energy", "method": {"name": "r²SCAN", "program": "dft", "known_error": "On compounds other than oxides and halides in our tests, it missed measured formation enthalpies by 0.06 eV per atom and volumes by 1.6% on average. Its competing phases and elements may have used any of our builds. Put on one zero, their energies agreed within 0.13 meV per atom in nine of ten, but about one magnetic run in fifty ended in another state."}, "notes": ["A learned potential took the relaxation's first steps, and DFT finished it. No distortion of lower symmetry was looked for, except any that an order of spins or orbitals brings, so the crystal may be unstable against one.", "The hull is built from a list of measured and predicted phases of these elements, in the same method. Most of those were relaxed by a learned potential and then loosely by DFT, which in a few left the potential's cell as it was.", "The formation energy leaves out zero-point energy, which matters with so much hydrogen.", "A label such as H1 counts that element's sites, in the structure's order.", "Our list of phases has no other structure of this formula, so none was compared.", "r²SCAN leaves the 4f electron of trivalent Ce at the Fermi level, which can make an insulator a metal. A partly filled 4f shell has several states in r²SCAN, and a calculation can end in one that is up to 0.1 eV per atom above the lowest.", "Its gap is called direct or indirect in the zone of the magnetic cell, which is twice as large as the crystal's primitive cell and folds its bands.", "r²SCAN can choose the wrong magnetic order, or give one to a crystal that really has none.", "The moment on Ce is the spin alone, without the orbital moment, which opposes the spin and is usually larger."], "caution": "Some of these results are doubtful; see the notes after them.", "values": {"formation_energy_eV_per_atom": -1.269, "energy_above_hull_meV_per_atom": 0, "cohesive_energy_eV_per_atom": 3.92, "band_gap_eV": 1.01, "gap_is_direct": true, "least_direct_gap_eV": 1.01, "density_g_per_cm3": 3.92, "volume_Å3_per_atom": 20.18, "magnetic_order": "antiferromagnetic", "kind_of_order_is_decided_in_this_method": false, "net_moment_μB_per_formula_unit": 0.0, "dimensions_of_bonding": 3, "is_polar": false, "nearest_neighbours_Å": {"H–S": 1.34, "Ce–S": 2.99, "H–Br": 3.03}, "neighbours": {"Ce": "6 S at 2.99 to 3.06 Å and 3 Br (2 at 3.14 and 1 at 3.20 Å)", "H1": "1 S at 1.34 Å", "H2": "1 S at 1.34 Å, facing 1 Br at 3.48 Å (S–H···Br 169°, beyond van der Waals contact)", "S1": "1 H at 1.34 Å and 3 Ce (2 at 3.00 and 1 at 3.03 Å)", "S2": "1 H at 1.34 Å and 3 Ce (2 at 2.99 and 1 at 3.06 Å)", "Br": "2 H at 3.03 Å (bonded to other atoms) and 3 Ce (2 at 3.14 and 1 at 3.20 Å)"}, "lowest_mixture_of_other_formulas": [{"formula": "H2S", "space_group": "Pbcm", "share_of_atoms": 0.5, "formation_energy_eV_per_atom": -0.171, "structure_is_from": "the Materials Project"}, {"formula": "CeSBr", "space_group": "P2_1/c", "share_of_atoms": 0.5, "formation_energy_eV_per_atom": -2.347, "structure_is_by_analogy": true}], "energy_above_that_mixture_meV_per_atom": -10}, "structure": {"cell": {"a": 7.771, "b": 4.452, "c": 7.951, "beta": 118.32}, "sites": [["Ce", "2e", 0.1676, 0.25, 0.3329], ["H", "2e", 0.2601, 0.25, 0.8439], ["H", "2e", 0.6201, 0.25, 0.2582], ["S", "2e", 0.0956, 0.25, 0.6757], ["S", "2e", 0.5931, 0.25, 0.4127], ["Br", "2e", 0.7877, 0.25, 0.9222]], "relaxed_in": "r²SCAN", "before_relaxation": {"source": "a calculated one, made by putting other elements into a structure from the Materials Project or the Crystallography Open Database and relaxing it with the learned potential PET-OMat", "space_group": "P2_1/m", "cell": {"a": 7.761, "b": 4.507, "c": 7.948, "beta": 118.28}, "sites": [["Ce", "2e", 0.1664, 0.25, 0.3321], ["H", "2e", 0.2645, 0.25, 0.8395], ["H", "2e", 0.6186, 0.25, 0.2578], ["S", "2e", 0.0945, 0.25, 0.6742], ["S", "2e", 0.5954, 0.25, 0.4157], ["Br", "2e", 0.7874, 0.25, 0.9228]]}}, "notes_on_the_results": {"notes": ["Through its 6 S and 3 Br, Ce shares faces with 2 Ce, and edges with 6 Ce.", "The formation energy is relative to fcc Ce, H₂ molecules, orthorhombic S₈ and solid Br₂.", "The magnetic order is undecided, since the states that were compared may fill their orbitals differently.", "In its magnetic order, a distortion shifts atoms by up to 0.01 Å, which is averaged out in the structure that is given.", "Beside the open 4f shell of trivalent Ce, the gap in r²SCAN usually opens at the 4f levels, and one of this size was typically a third of HSE06's in our tests."]}, "run_times": {"relaxation_and_ground_state": ["The learned potential PET-MAD, first guess at the structure, which DFT may not use (12 atoms): 10 s on 4 vCPUs (AMD EPYC).", "r²SCAN single point, 7 runs (12 atoms, spin-polarised): from 68 s (48 k-points, light settings) to 3.1 min (45 k-points) on 4 vCPUs (Intel Xeon), summing to 12 min.", "r²SCAN single point, 8 runs (spin-polarised): from 13 s (24 atoms, 24 k-points, light settings) to 76 s (12 atoms, 192 k-points) on 16 vCPUs, summing to 4.5 min.", "r²SCAN relaxation (12 atoms, 96 k-points, spin-polarised, 8 steps): 96 s on 16 vCPUs (Intel Xeon).", "r²SCAN single point (12 atoms, 54 k-points, light settings): 12 s on 4 vCPUs (Intel Xeon).", "r²SCAN single point, 2 runs (24 atoms, spin-polarised): 12 s (36 k-points, light settings) and 75 s (90 k-points) on 16 vCPUs (Intel Xeon).", "r²SCAN relaxation (24 atoms, 3×3×3 k-mesh, spin-polarised, 5 steps): 17 s on 16 vCPUs (AMD EPYC).", "r²SCAN single point with band energies, 2 runs (24 atoms, 90 k-points, spin-polarised): 47 s (bands at 108 k-points) and 72 s (bands at 94 k-points) on 16 vCPUs (Intel Xeon).", "Together these used 3.4 vCPU-hours."]}}